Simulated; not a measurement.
{"formula": "Y2ThRu3", "space_group": "P-3m1", "property": "Mössbauer parameters", "of": {"nucleus": "99Ru"}, "method": {"name": "r²SCAN", "program": "dft", "known_error": "In our tests its isomer shifts missed 11 measured ones by 0.06 mm/s on average, of a range of 1.9."}, "notes": ["The parameters are for atoms at rest. Velocities are for the γ ray of 89.4 keV. The coupling is eQVzz, for the excited level's tabulated quadrupole moment Q of +231 mb (Stone, IAEA, INDC(NDS)-0833, 2021). A site's number counts its element's sites in the structure's order.", "The isomer shift is against Ru metal, from the density at the nucleus by a straight line that is fitted to the measured shifts of 11 sites. Four of those are complex ions, which we calculated in salts of our own choice. We haven't compared this nucleus's calculated couplings with measured ones.", "Spin–orbit coupling is left out, which can move the gradients at and beside Th. In our tests it moved some heavy elements' by next to nothing, and Bi's in Bi₂Se₃ by over half."], "structure": {"cell": {"a": 4.864, "c": 5.963}, "sites": [["Y", "2d", "1/3", "2/3", 0.3438], ["Th", "1a", 0, 0, 0], ["Ru", "1b", 0, 0, 0.5], ["Ru", "2d", "1/3", "2/3", 0.8418]], "relaxed_in": "r²SCAN", "starting_structure": "a calculated one from the Alexandria database"}, "values": {"sites": {"Ru1": {"isomer_shift_mm_per_s": -0.17, "quadrupole_coupling_mm_per_s": 0.33, "Vzz_1e21_V_per_m2": 4.2, "asymmetry": 0, "Vzz_axis": "along c (towards a neighbouring Th)"}, "Ru2": {"isomer_shift_mm_per_s": -0.2, "quadrupole_coupling_mm_per_s": -0.2, "Vzz_1e21_V_per_m2": -2.6, "asymmetry": 0, "Vzz_axis": "along c (towards a neighbouring Y)"}}, "mean_isomer_shift_mm_per_s": -0.19}, "ground_state": {"method": "r²SCAN", "program": "dft", "energy_above_hull_meV_per_atom": 7, "magnetic_order": "none"}, "notes_on_the_results": {"notes": ["By Löwdin's projections, Ru1's d orbitals hold 7.51 electrons, and dxy + dx²−y² − (dxz + dyz)/2 − dz² is +0.07, with z along the axis of Vzz; Ru2's d orbitals hold 7.49 electrons, and dxy + dx²−y² − (dxz + dyz)/2 − dz² is −0.04, with z along the axis of Vzz. These counts move charge from anions to cations, so they compare only between sites with like neighbours, and to about 0.03 electron. A positive imbalance makes Vzz more positive, but uneven p orbitals, which aren't counted, often outweigh it."]}, "run_times": {"this_property": ["r²SCAN single point with electric field gradients (6 atoms, 3,888 k-points): 14 s on 16 vCPUs (Intel Xeon).", "r²SCAN single point with electric field gradients (6 atoms, 1,764 k-points): 37 s on 4 vCPUs (Intel Xeon).", "r²SCAN single point (6 atoms, 900 k-points): 29 s on 4 vCPUs (Intel Xeon).", "Together these used 8.1 vCPU-minutes."]}}